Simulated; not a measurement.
{"formula": "Pb3Fe2F12", "space_group": "P-1", "property": "Bader charges", "method": {"name": "r²SCAN+U (U = 2.5 eV on Fe), with Bader's analysis of the density", "program": "our DFT code", "known_error": "In our tests on over 100 crystals, our DFT code's and VASP's mean charges of an element differed by 0.01 e in the median, and by about 0.3 e at most, in perchlorates, where our DFT code's match a calculation with all the electrons."}, "notes": ["A Bader charge is not an oxidation state: in a salt it's usually smaller, and in an alloy it also counts how the atoms share the space.", "Our own script averages the atoms' charges, and gives any maximum of the density on a bond between two like atoms of a non-metal or metalloid to those atoms.", "The values leave out spin–orbit coupling.", "The remaining notes are on the crystal's structure and ground state.", "In our tests on five chlorides and bromides, the gap in r²SCAN with a U was up to 1.5 eV too narrow. We have tested no fluoride, whose gap may be several eV too narrow.", "r²SCAN+U can choose the wrong magnetic order, or give one to a crystal that really has none."], "structure": {"cell": {"a": 7.387, "b": 7.597, "c": 9.84, "alpha": 110.18, "beta": 107.99, "gamma": 95.76}, "sites": [["Pb", "2i", 0.0897, 0.2381, 0.4715], ["Pb", "2i", 0.2695, 0.2181, 0.8831], ["Pb", "2i", 0.3112, 0.6796, 0.2997], ["Fe", "2i", 0.1672, 0.7331, 0.9319], ["Fe", "2i", 0.4953, 0.7935, 0.7085], ["F", "2i", 0.0157, 0.7076, 0.0518], ["F", "2i", 0.0126, 0.8901, 0.358], ["F", "2i", 0.0191, 0.5092, 0.7481], ["F", "2i", 0.0564, 0.8996, 0.8414], ["F", "2i", 0.3024, 0.9363, 0.6574], ["F", "2i", 0.3213, 0.5773, 0.5257], ["F", "2i", 0.3233, 0.3508, 0.2232], ["F", "2i", 0.3246, 0.5817, 0.028], ["F", "2i", 0.3436, 0.9618, 0.1192], ["F", "2i", 0.3574, 0.3264, 0.7055], ["F", "2i", 0.3784, 0.144, 0.42], ["F", "2i", 0.379, 0.7563, 0.8522]], "relaxed_in": "r²SCAN+U (U = 2.5 eV on Fe)", "starting_structure": "a calculated one from the Materials Project"}, "values": {"mean_charges_e": {"Pb": 1.64, "Fe": 2.14, "F": -0.77}, "mean_basin_volumes_Å3": {"Pb": 20.8, "Fe": 7.2, "F": 13.6}}, "ground_state": {"method": "r²SCAN+U", "program": "our DFT code", "energy_above_hull_meV_per_atom": 0, "magnetic_order": "ferrimagnetic"}, "notes_on_the_results": {"notes": ["The remaining notes are on the crystal's structure and ground state.", "Its opposed Fe moments are equal, as in an antiferromagnet, and it counts as ferrimagnetic only because no symmetry relates their sites."]}, "run_times": {"this_property": ["Our DFT code, r²SCAN+U single point with Bader charges (34 atoms, 96 k-points, spin-polarised): 2.1 min on 16 vCPUs (AMD EPYC)."]}}